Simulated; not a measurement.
{"formula": "AgCd2AlS4", "space_group": "I-42m", "property": "large polarons", "method": {"name": "r²SCAN, by Fröhlich's model and Feynman's solution of it, from the band masses, the Born charges and the vibrations at Γ", "program": "dft", "known_error": "In our tests on six simple semiconductors and halides, the electrons' coupling lay within 20% of the value that follows from measurements in five (listed by Devreese, arXiv:cond-mat/0004497) and was half of it in CuCl (whose measured phonon we took from memory), and holes, edges of d or f bands and compounds of Pb, Bi or Po weren't tested."}, "notes": ["Masses are in electron masses, at the polar phonons' energy from each band edge, and α is the Fröhlich coupling. The model leaves out short-range forces, which can trap a carrier whatever its α.", "Here k is in the reciprocal vectors of the cell that is given.", "The remaining notes are on the crystal's structure and ground state.", "r²SCAN puts Cu's and Ag's filled d levels too high, so such a compound's gap is typically 0.6 to 1.1 eV too narrow, and can close."], "structure": {"cell": {"a": 5.821, "c": 10.988}, "sites": [["Ag", "2a", 0, 0, 0], ["Cd", "4d", 0, 0.5, 0.25], ["Al", "2b", 0, 0, 0.5], ["S", "8i", 0.227, 0.227, 0.3843]], "relaxed_in": "r²SCAN", "starting_structure": "a calculated one, made by putting other elements into a structure from the Materials Project or the Crystallography Open Database and relaxing it with the learned potential PET-OMat"}, "values": {"electron_frohlich_coupling": 0.634, "electron_polaron_binding_meV": 23, "electron_polaron_mass_m_e": 0.23, "hole_frohlich_coupling": null, "hole_polaron_binding_meV": null, "hole_polaron_mass_m_e": null, "mean_longitudinal_polar_phonon_meV": 36}, "ground_state": {"method": "r²SCAN", "program": "dft", "energy_above_hull_meV_per_atom": 0, "magnetic_order": "none"}, "notes_on_the_results": {"notes": ["ε∞ is 5.34 and ε₀ is 8.53, and 1/ε∞ − 1/ε₀, as a mean over directions, is 0.0699. The longitudinal polar modes that screen most lie between 20 and 57 meV.", "Electrons, at Γ: the conductivity mass is 0.21, and α uses ⟨√m⟩² = 0.21. Summed over the polar modes, α is 0.63, and with a mean phonon of 36 meV the length √(ħ/2mω) is 22.7 Å. The polaron is bound by 22.9 meV, and its mass is 0.23.", "Holes, at a point near k = (0.56, 0, 0): the conductivity mass is 1.4, and α uses ⟨√m⟩² = 1.5. Summed over the polar modes, α is 1.72, and with a mean phonon of 36 meV the length √(ħ/2mω) is 8.4 Å. The polaron is bound by 63.1 meV, and its mass is 2.0. By direction and band, the masses run from about 1.0 to 3.6 or more, so one mass stands for them only roughly. None of these numbers for the holes counts as a value, since in r²SCAN another valley, or a flat stretch of the band, lies within 0.05 eV of their edge, and the model leaves that out."]}, "run_times": {"this_property": ["r²SCAN DFPT Γ-point phonons, permittivity and Born charges with their ground state (8 atoms, 75 k-points, 144-point k-mesh for the field's response in a reduced basis): 1.8 min on 16 vCPUs (AMD EPYC).", "r²SCAN single point with band energies, 5 runs (8 atoms, 75 k-points): from 4 s (bands at 1 k-point) to 42 s (bands at 99 k-points) on 4 vCPUs, summing to 92 s.", "Together these used 34 vCPU-minutes."]}}